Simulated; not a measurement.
{"formula": "HfZrO4", "space_group": "P-1", "property": "a dopant's or impurity's charge states, levels and formation energy", "of": {"defect": "La on Zr's site"}, "series": ["Guests on Zr's site in HfZrO4 (P-1)", "La on Zr's site in different crystals"], "results": {"r²SCAN": {"method": {"name": "r²SCAN supercell at one k-point, searched from several starting structures in PBEsol, corrected for its size, and set against HSE06's band edges, with the energies of the states that are stable or nearly so from a larger supercell of 144 atoms", "program": "VASP 6.6.1 for the supercells and the alignment of the band edges, and our DFT code for the host's permittivities, gap in HSE06 and competing phases, with our own scripts for the search, the relaxations and the size correction", "known_error": "As it's run here, 23 levels of single acceptors were 0.20 eV from measured ones on average, or 48% of their mean depth, and mostly too deep. It gave no value for 1 more, which may be the harder ones. The tests of the method as it's run here weren't blind: the calculation, and our rules for which values count, were refined after results on those cases had been seen, though nothing was fitted to them. With earlier builds and no larger supercell, a blind test missed our pass mark on 15 acceptors, whose depths were 0.20 eV from measured ones on average (75% of the mean depth), and mostly too large. Localised holes have come out as much as 0.8 eV too deep, which for Zn in Ga₂O₃ was 108% of the measured depth. Formation energies were checked only for 8 interstitial 3d metals in Si, and were 0.43 eV (16%) from measured ones on average, and mostly too low.", "formation_energies": "They are VASP's, all raised by 0.16 eV, which is our DFT code's difference from it on single points at a charge of −1, each with its own elements. That is because VASP's PAW files here are lighter."}, "values": {"host_band_gap_in_HSE06_eV": 5.38, "stable_charges": [1, 0, -1], "transition_levels": [{"charges": "+1/0", "above_valence_band_eV": null, "below_conduction_band_eV": null}, {"charges": "0/-1", "rests_on": "the carrier's orbital in the distorted cell without it, which avoids self-interaction", "above_valence_band_eV": 1.0, "below_conduction_band_eV": 4.38, "kind": "hole localised at the defect"}], "formation_energy_with_fermi_level_at_valence_band_top_eV": {"+1": 2.23, "0": 2.99, "-1": 3.99}, "formation_energy_with_fermi_level_in_mid_gap_eV": 1.3, "growth_for_these_energies": {"favours_the_defect": "most", "chemical_potentials_from_elements_at_0_K_eV": {"La": -8.08, "Zr": -9.04}, "in_equilibrium_with": ["O₂ gas at 1000 K and 1 bar", "solid ZrO₂ from the Materials Project", "solid HfO₂ from the Materials Project", "solid La₂Hf₂O₇ from the Materials Project"]}, "unpaired_electrons": {"+1": 0, "0": 1, "-1": 0}, "capture_of_a_carrier": {"charge_before": 0, "captures": "electron", "zero_phonon_line_eV": 4.37, "relaxation_energy_eV": 1.23, "mean_phonon_energy_meV": 67, "huang_rhys_factor": 18.3, "classical_barrier_to_nonradiative_capture_eV": 2.01, "emission_peak_if_radiative_eV": 3.15, "emission_width_at_300_K_eV": 0.73}, "further_charges_may_be_stable": true}, "bader_charges": {"method": "Bader's partition of r²SCAN's density in our DFT code, on VASP's structures and spins, in units of e. They are usually much smaller than formal charges.", "by_the_cell's_charge": {"+1": {"guest": 2.15, "atom_that_it_replaces": 2.69, "nearest_neighbours": [{"element": "O", "count": 7, "mean_charge": -1.26, "in_the_perfect_crystal": -1.36}]}, "−1": {"guest": 2.13, "atom_that_it_replaces": 2.69, "nearest_neighbours": [{"element": "O", "count": 7, "mean_charge": -1.35, "in_the_perfect_crystal": -1.36}]}}}, "second_code": {"method": "Our DFT code repeated the stable states in r²SCAN as single points on VASP's structures and spins, with its own PAW files and its own energies of the elements. It then searched each for a lower electronic state, with the spin free and the atoms held. The structures, the band edges, any change in a larger supercell and any hydrogen-like estimate are taken from the first calculation, so those aren't checked. For a localised carrier only the closed shell at its structure was repeated, since its energy is taken from that.", "levels_above_valence_band": {"(0/−1)": {"VASP_eV": 1.0, "dft_eV": 1.01, "difference_as_percent_of_the_gap": 0.2}}, "formation_energy_from_the_elements_in_mid_gap": {"VASP_eV": 2.11, "dft_eV": 2.27, "difference_as_percent": 7.4}, "search_by_charge": {"+1": "It found no state more than 0.05 eV lower.", "−1": "It found no state more than 0.05 eV lower."}}}, "HSE06": {"method": {"name": "HSE06 supercell at one k-point, with the atoms relaxed from where r²SCAN left them after a search in PBEsol, and corrected for its size, with r²SCAN's changes of energy in a larger supercell of 144 atoms", "program": "Our DFT code, after the semilocal runs in VASP 6.6.1, with our own scripts for the search, the relaxations and the size correction", "known_error": "As it's run here, 22 levels of single acceptors were 0.12 eV from measured ones on average, or 29% of their mean depth. It gave no value for 2 more, which may be the harder ones. The tests of the method as it's run here weren't blind: the calculation, and our rules for which values count, were refined after results on those cases had been seen, though nothing was fitted to them. It usually binds a localised hole less deeply than the study in r²SCAN does."}, "values": {"host_band_gap_eV": 5.45, "stable_charges": [1, -1], "transition_levels": [{"charges": "+1/-1", "above_valence_band_eV": 1.01, "below_conduction_band_eV": 4.44}], "further_charges_may_be_stable": true}}, "DD-RSH-CAM": {"method": {"name": "DD-RSH-CAM supercell at one k-point, with the atoms relaxed from where r²SCAN left them after a search in PBEsol, and corrected for its size, with r²SCAN's changes of energy in a larger supercell of 144 atoms", "program": "Our DFT code, after the semilocal runs in VASP 6.6.1, with our own scripts for the search, the relaxations and the size correction", "known_error": "As it's run here, 20 levels of single acceptors were 0.53 eV from measured ones on average, or 122% of their mean depth, and mostly too deep. We count that as a miss. It gave no value for 4 more, which may be the harder ones. The tests of the method as it's run here weren't blind: the calculation, and our rules for which values count, were refined after results on those cases had been seen, though nothing was fitted to them. Localised holes have come out over 1 eV too deep, which for Li in MgO is over 150% of the measured depth."}, "values": {"host_band_gap_eV": 6.53, "stable_charges": [1, -1], "transition_levels": [{"charges": "+1/-1", "above_valence_band_eV": 1.71, "below_conduction_band_eV": 4.82}], "further_charges_may_be_stable": true}}}, "agreement": "The functionals r²SCAN, HSE06 and DD-RSH-CAM agree that this defect can turn positive (a donor level) or negative (an acceptor level), but not on its charges: in r²SCAN it is stable at a charge of +1, 0 and −1; in HSE06 and DD-RSH-CAM at +1 and −1. A level counts here however deep it is, and needn't dope the crystal. Further charges may be stable in each. The one level that can be compared is (+1/−1): HSE06 and DD-RSH-CAM put it 19% and 26% of the way up their gaps, and differ by 7% of the gap. Levels that aren't settled in r²SCAN are left out of this comparison, and may differ more. These results aren't independent: the hybrids start from r²SCAN's structures and spins, or from each other's, and try no other charge, and r²SCAN takes HSE06's band edges.", "formation_energy_from_the_elements_in_mid_gap": {"about": "The guest comes from its element at 0 K, and any atom that it replaces returns to its own, so no compound limits their chemical potentials. The Fermi level is in the middle of HSE06's gap, and each method has its own lowest charge there. The elements have r²SCAN's structures and magnetic orders in each method, but for weak moments and moves worth under 0.05 eV, and any change that r²SCAN found in a larger supercell is added in each. Unless it's noted otherwise, the r²SCAN and rev-vdW-DF2 values are VASP's, shifted by our DFT code's difference from it on single points in r²SCAN. The HSE06 value comes from the same code and supercells as its levels, with no dispersion forces. The rev-vdW-DF2 value comes from single points in VASP on r²SCAN's structures and spins, at each charge within 0.5 eV of the lowest in r²SCAN. HSE06's and rev-vdW-DF2's formation energies haven't been checked against measurements. HSE06's value rests on elemental La and Zr, and a hybrid is poorly suited to a metal with partly filled d bands.", "r²SCAN": {"program": "VASP, shifted towards our DFT code", "charge": -1, "energy_eV": 2.27}, "HSE06": {"program": "our DFT code", "charge": -1, "energy_eV": 2.22, "by_charge_with_fermi_level_at_valence_band_top_eV": {"+1": 2.93, "−1": 4.95}}, "rev-vdW-DF2": {"program": "VASP, shifted towards our DFT code", "charge": -1, "energy_eV": 2.1}, "agreement": {"on_the_sign": "they agree", "spread_eV": 0.17, "spread_as_percent_of_the_mean_size": 8}}, "explaining_quantities": {"about": "These are for the first supercell, and the charges that came out stable, except those whose energy is only an estimate. Each functional relaxes from the last one's structure, and stops once it's predicted to gain under 8 meV more (16 in r²SCAN, after its first step), so distances may be a few hundredths of an Å off its own minimum, or still the last one's. One k-point can split bonds that should be equal, by as much as 6% for a soft centre in a narrow gap, and so a splitting of that size doesn't show a real distortion. A guest's move off its site may be false too. Orbitals are Kohn–Sham ones at the supercell's one k-point, which misses the band edges, and count from that functional's own valence-band top with no correction for the cell's charge, so they aren't transition levels. The nearest atoms needn't all be bonded.", "host_band_edges_on_r²SCAN's_structure_with_the_mean_potentials_aligned": {"r²SCAN": {"valence_band_top_eV": 0.0, "conduction_band_bottom_eV": 4.29}, "HSE06": {"valence_band_top_eV": -0.7, "conduction_band_bottom_eV": 4.68}}, "host_static_permittivity_in_r²SCAN_principal_values": [15.5, 19.6, 21.4], "r²SCAN": {"moments_and_shares": "within VASP's atomic spheres", "nearest_atoms_of_the_replaced_atom_Å": {"O": [2.06, 2.07, 2.15, 2.16, 2.18, 2.26, 2.27]}, "by_charge": {"+1": {"nearest_atoms_Å": {"O": [2.25, 2.31, 2.35, 2.41, 2.42, 2.45, 2.48]}, "guest_off_its_site_Å": 0.16, "largest_move_of_a_host_atom_Å": 1.57, "the_cell's_moment_μB": 0, "highest_filled_orbital": {"eV": -0.04, "percent_on_the_guest": 1}, "lowest_empty_orbital": {"eV": 3.69, "percent_on_the_guest": 10}}, "0": {"nearest_atoms_Å": {"O": [2.24, 2.31, 2.34, 2.38, 2.43, 2.44, 2.45]}, "guest_off_its_site_Å": 0.19, "largest_move_of_a_host_atom_Å": 0.49, "percent_of_the_trapped_carrier_on_the_guest": 6}, "-1": {"no_atom_moved_in_this_functional": true, "nearest_atoms_Å": {"O": [2.24, 2.26, 2.32, 2.39, 2.42, 2.43, 2.44]}, "guest_off_its_site_Å": 0.1, "largest_move_of_a_host_atom_Å": 0.25, "the_cell's_moment_μB": 0, "highest_filled_orbital": {"eV": -0.01, "percent_on_the_guest": 0}, "lowest_empty_orbital": {"eV": 4.51, "percent_on_the_guest": 0}}}}, "HSE06": {"moments_and_shares": "Hirshfeld's and Voronoi's, in our DFT code", "nearest_atoms_of_the_replaced_atom_Å": {"O": [2.05, 2.06, 2.14, 2.16, 2.17, 2.26, 2.27]}, "by_charge": {"+1": {"nearest_atoms_Å": {"O": [2.25, 2.31, 2.35, 2.41, 2.41, 2.43, 2.5]}, "guest_off_its_site_Å": 0.15, "largest_move_of_a_host_atom_Å": 1.6, "the_cell's_moment_μB": 0, "highest_filled_orbital": {"eV": -0.04, "percent_on_the_guest": 1}, "lowest_empty_orbital": {"eV": 5.21, "percent_on_the_guest": 12}}, "-1": {"nearest_atoms_Å": {"O": [2.24, 2.26, 2.31, 2.39, 2.41, 2.43, 2.43]}, "guest_off_its_site_Å": 0.1, "largest_move_of_a_host_atom_Å": 0.26, "the_cell's_moment_μB": 0, "highest_filled_orbital": {"eV": -0.03, "percent_on_the_guest": 0}, "lowest_empty_orbital": {"eV": 5.68, "percent_on_the_guest": 0}}}}, "DD-RSH-CAM": {"moments_and_shares": "Hirshfeld's and Voronoi's, in our DFT code", "nearest_atoms_of_the_replaced_atom_Å": {"O": [2.05, 2.06, 2.13, 2.15, 2.16, 2.26, 2.28]}, "by_charge": {"+1": {"nearest_atoms_Å": {"O": [2.25, 2.31, 2.35, 2.4, 2.42, 2.43, 2.5]}, "guest_off_its_site_Å": 0.14, "largest_move_of_a_host_atom_Å": 1.61, "the_cell's_moment_μB": 0, "highest_filled_orbital": {"eV": -0.04, "percent_on_the_guest": 0}, "lowest_empty_orbital": {"eV": 6.28, "percent_on_the_guest": 12}}, "-1": {"nearest_atoms_Å": {"O": [2.24, 2.26, 2.32, 2.38, 2.41, 2.44, 2.44]}, "guest_off_its_site_Å": 0.11, "largest_move_of_a_host_atom_Å": 0.27, "the_cell's_moment_μB": 0, "highest_filled_orbital": {"eV": -0.02, "percent_on_the_guest": 0}, "lowest_empty_orbital": {"eV": 6.77, "percent_on_the_guest": 0}}}}}, "structure": {"host": {"relaxed_in": "r²SCAN", "relaxed_by": "our DFT code", "cell": {"a": 5.133, "b": 5.204, "c": 5.312, "alpha": 89.89, "beta": 80.57, "gamma": 89.85}, "sites": [["Hf", "2i", 0.2229, 0.4587, 0.2084], ["Zr", "2i", 0.2246, 0.0427, 0.7095], ["O", "2i", 0.0505, 0.7554, 0.9784], ["O", "2i", 0.052, 0.7403, 0.4782], ["O", "2i", 0.4289, 0.167, 0.3435], ["O", "2i", 0.4318, 0.3345, 0.8447]], "starting_structure": "an ordered model of a disordered alloy, made by putting other elements into a structure from the Materials Project or the Crystallography Open Database and relaxing it with the learned potential PET-OMat"}, "defect_in_r²SCAN": {"supercell_vectors_Å": [[-6.006, 5.199, -5.218], [-6.042, -5.209, -5.214], [-3.35, 0.023, 10.493]], "the_16_nearest_atoms_from_the_guest_by_charge_Å": {"+1": [["O", 1.09, 1.85, 0.68], ["O", -0.89, -1.52, 1.5], ["O", 0.7, 0.72, -2.13], ["O", -1.3, -1.58, -1.28], ["O", -1.29, 1.21, 1.66], ["O", -1.74, 1.31, -1.11], ["O", 1.97, -0.92, 1.2], ["Zr", 2.43, -0.24, -2.44], ["Hf", 0.34, 2.32, 2.56], ["Hf", -2.39, -2.52, 0.4], ["Hf", -0.51, 2.28, -2.67], ["Zr", -2.78, -0.33, -2.2], ["Hf", -2.31, 2.69, 0.38], ["Zr", -1.9, -0.32, 3.01], ["O", 1.03, -3.42, 0.58], ["O", 1.2, -1.87, -2.86]], "0": [["O", 1.08, 1.85, 0.67], ["O", -0.9, -1.52, 1.49], ["O", 2.09, -0.97, -0.43], ["O", 0.65, 0.75, -2.16], ["O", -1.31, -1.59, -1.29], ["O", -1.31, 1.22, 1.66], ["O", -1.75, 1.3, -1.1], ["Zr", 2.37, -0.29, -2.42], ["Hf", 0.32, 2.33, 2.55], ["O", 1.98, -1.83, 2.24], ["Hf", -2.4, -2.53, 0.4], ["Hf", -0.55, 2.28, -2.69], ["Hf", -2.32, 2.69, 0.37], ["Zr", -2.79, -0.34, -2.21], ["Zr", -1.92, -0.32, 3.0], ["O", 1.47, 0.75, 3.2]], "-1": [["O", 1.93, -1.06, -0.41], ["O", 1.18, 1.78, 0.72], ["O", -0.82, -1.55, 1.51], ["O", 0.75, 0.74, -2.14], ["O", -1.72, 1.3, -1.11], ["O", -1.25, -1.63, -1.29], ["O", -1.24, 1.21, 1.71], ["Zr", 2.45, -0.38, -2.3], ["Hf", 0.42, 2.28, 2.58], ["Hf", -2.31, -2.57, 0.41], ["Hf", -2.24, 2.68, 0.39], ["Zr", -2.71, -0.35, -2.22], ["Hf", -0.48, 2.24, -2.68], ["Zr", -1.85, -0.37, 3.03], ["O", -3.43, -0.98, -0.26], ["O", 2.09, -1.87, 2.26]]}}}, "notes": {"on all the methods": ["Charges from +1 to −1 were calculated, in a supercell of 72 atoms whose images lie 9.5 Å apart. There, at one mean-value k-point, away from Γ, VASP relaxed 60 defect structures with PBEsol, and then, with r²SCAN, the best at each charge that the defect held. A relaxation stops, often at its first step in the second functional, once it is predicted to gain under 4 meV more in the first or 8 meV in the second (16 after its first step), and that gain is counted. One that runs out of steps may have up to 50 meV left. The size correction (after Kumagai and Oba) uses a static permittivity of 16 to 21 by axis. Of the structures in PBEsol, 16 began from random distortions, at charges of +1 and −1, and eleven of these came to no usable end. Where PBEsol left other forms near the best there, the lowest few were relaxed in r²SCAN too. Last, at +1, 16 in PBEsol began with two of the host's O atoms joined, which led to a lower state at a charge of +1. That stage, with its finds carried to nearby charges, lowered the first supercell's own state by 0.23 eV at +1.", "The search didn't go past a charge of +1, at which two O are bonded to each other. Such a state can often take a further hole, so a higher charge may be stable.", "This La has no valence electron left to give once the defect's charge is −1, so at +1 the further holes are on the host's atoms.", "Only the nearest neighbours are listed, so longer bonds may be left out.", "Every value leaves out spin–orbit coupling, which in r²SCAN hardly changes the host's gap.", "The host was relaxed with its symmetry kept. On a coarser k-mesh that both codes took, VASP's gap with the supercell's PAW files differs from our DFT code's in HSE06 by −0.027 eV (−0.5%), and in DD-RSH-CAM by −0.047 eV (−0.7%). The conduction-band bottom is set by our DFT code's gap, so depths below it from VASP's cells would change by as much against VASP's own.", "DD-RSH-CAM's share of exact exchange comes from the electronic permittivity in r²SCAN, and wasn't made self-consistent. Fitted to the screening in the random-phase approximation on r²SCAN's bands, its inverse range is 1.49 Å⁻¹.", "The search can still miss a lower structure. In 91 settled defects of a random sample, twelve further random starting structures at each charge that they held lowered the least energy at some Fermi level by over 0.1 eV in 11, in r²SCAN's first supercell. The median of those falls was 0.4 eV (17% of the gap), and the largest 1.9 eV. Counting unstable charges too, 27 of 424 states fell by over 0.1 eV. This record's values include no such further random structures.", "At a charge of +1, the search's last stage replaced its earlier state, for a gain of under 0.5 eV. That earlier state could still be the lower in a larger supercell or a hybrid.", "To scale any error here, 0.1 eV is 1.9% of this crystal's gap in HSE06. The tests and other runs of ours that the methods' notes cite mostly used earlier builds of the programs."], "on r²SCAN": ["Aligned by the mean electrostatic potential, HSE06's valence-band top lies 0.70 eV below r²SCAN's, and its conduction-band bottom 0.39 eV above r²SCAN's, whose gap is 4.29 eV with the supercell's settings. Unless it is said below, a deep level stays put while those edges move, so its depth changes by that edge's shift.", "With r²SCAN, VASP also relaxed the states that are stable or nearly so in a larger supercell, of 144 atoms whose images lie 12.4 Å apart, and corrected them likewise. That changed their energies by +0.06 eV at +1, −0.04 eV at 0 with the hole trapped and −0.07 eV at −1. The results include those changes, while the structures and the relaxation that follows a capture are the first cell's. Any other charge takes the change of the nearest one that was repeated without a trapped carrier. Counting from the valence-band top, the first cell alone gave (+1/0) at 0.86 eV; (0/−1) at 1.03 eV.", "The level (+1/0) isn't settled, since if the localised hole comes out too deep, it comes out too near the valence band. The crossing (+1/−1) doesn't depend on that, and lies 0.88 eV above the valence-band top. At the level (0/−1) the hole is localised on a pair of O that were 2.43 Å apart. Its energy is taken from the orbital that it empties, in the distorted cell with that orbital filled, since r²SCAN would spread it out, and moves with the valence-band top from r²SCAN to HSE06.", "At a charge of −1, it has 7 O at 2.24 to 2.44 Å, where Zr had 7 O at 2.05 to 2.27 Å. At a charge of +1, it has 7 O at 2.25 to 2.48 Å, where Zr had 7 O at 2.05 to 2.27 Å, and one O atom has moved 1.6 Å off its site, and two O have formed a bond of 1.50 Å. At a charge of 0 the defect has the localised hole. It is shared by two O, which close from 2.43 to 2.14 Å and hold 41% and 36% of its orbital.", "At a charge of 0 the defect can capture an electron from the conduction-band bottom, which frees 4.37 eV. The atoms then move, by 3.2 amu^½ Å in mass-weighted distance, and give 1.23 eV to phonons, so the emission peaks at 3.15 eV. Of that relaxation, 0.27 eV is the correction for the cell's size, mostly for the ions' polarisation beyond it. The motion and its forces are only those within the cell. By the forces that set off that motion, the phonons' mean energy is 67 meV, and so the Huang–Rhys factor is 18. That makes the band 0.68 eV wide at half its height in the cold, and 0.73 eV at 300 K. The two states' parabolas cross 2.0 eV up, which is the classical barrier to capture without light. Any error in HSE06's gap passes into these energies. Stiff modes rule the phonons' mean energy, so the Huang–Rhys factor is a lower bound. The electron is taken from its band's edge, though by this method it first traps itself in this crystal, by 0.17 eV, which would lower the zero-phonon line by as much. In our tests of an earlier version of this method in GaN, emission peaks were 0.15 to 0.9 eV too low, or 4 to 26% of its gap.", "Where La has a partly filled d or f shell, its levels are less sure, since r²SCAN misplaces such a shell.", "By this method a hole also traps itself in the perfect crystal, by 0.35 eV, so no more than the rest of its depth binds it to the defect.", "These numbers aren't settled, and are only for information. Counted from the valence-band top, the runs put the level (+1/0) at 0.76 eV.", "O₂ is taken as no richer than at 1000 K and 1 bar, and all else is at 0 K. With the Fermi level less than 1.39 eV below the conduction-band bottom its energy is below zero, so it would form until it had pushed the Fermi level back.", "The charge 0 is stable by only 0.12 eV, which is within this method's error, so it may not be stable at all. HSE06 often makes so wide a gap too narrow, by a few tenths of an eV or, in the widest, by over 2 eV, so levels may lie further from one edge or both than is given, and one just inside the true gap may be missed. The edges' error also passes into the formation energies of charged states, and of those with a shallow or localised carrier.", "The chemical potentials rest on energies at 0 K in r²SCAN, by our DFT code, of the elements, the host and any competing phases, each relaxed within its symmetry and searched for lower magnetic states in small cells. Those phases were picked from lists of known and predicted crystals by earlier calculations and learned potentials' estimates, so one may have been missed. Unmeasured cells that seem to be only the host with a little of the guest weren't counted."], "on HSE06": ["Our DFT code then relaxed the perfect cell and three of the defect's structures in HSE06, on the same lattice. The perfect cell's atoms moved by up to 0.02 Å, which gained 0.10 eV, and the defect's structures were given the same moves beforehand. The valence-band top and the gap of 5.45 eV are HSE06's by our DFT code for the crystal's own cell, whose atoms were relaxed likewise, but on a k-mesh and with its symmetry kept. That widened the gap by 0.07 eV.", "At each structure's end our DFT code searched for a lower electronic state, with the net spin free. The atoms were held in that search, so it can miss a state that is lower only once they have moved. For the states that count it found none more than 0.03 eV lower.", "With r²SCAN, VASP also relaxed the states that are stable or nearly so in a larger supercell, of 144 atoms whose images lie 12.4 Å apart, and corrected them likewise. That changed their energies by +0.06 eV at +1, −0.04 eV at 0 and −0.07 eV at −1. HSE06 wasn't run in that cell, and its energies at those charges are given the same changes. Any other charge takes the change of the nearest one that was repeated without a trapped carrier. Where its own hole is spread and not trapped, that state takes the change of the one without it.", "As the Fermi level rises through the gap, the defect's charge goes from +1 to −1. (+1/−1) lies 1.01 eV above the valence-band top and 4.44 eV below the conduction-band bottom. It takes more than one electron at once (negative U), and there the charge 0 lies 0.24 eV higher.", "Counting from the valence-band top, the study from r²SCAN's energies, in HSE06's gap of 5.38 eV on r²SCAN's structure, has (+1/0) unsettled at 0.76 eV; (0/−1) at 1.00 eV. That study's energy at a charge of 0 isn't plain r²SCAN's, whose self-interaction tends to spread a carrier. The trapped hole's energy is taken from its orbital, as calculated in the same structure without that carrier.", "At a charge of −1, it has 7 O at 2.24 to 2.43 Å, where Zr had 7 O at 2.04 to 2.27 Å. At a charge of +1, it has 7 O at 2.25 to 2.50 Å, where Zr had 7 O at 2.04 to 2.27 Å, and one O atom has moved 1.6 Å off its site, and two O have formed a bond of 1.46 Å.", "The defect's own relaxation in HSE06 gained 0.05 eV at +1, 0.01 eV at 0 and 0.01 eV at −1. With self-interaction taken out, the study in r²SCAN traps a hole 1.00 eV from the valence-band top, at a charge of 0. Methods can differ by half an eV or more on such a carrier, even on one structure.", "The following capture's numbers are only for information, and aren't settled, since one of its two states isn't counted as stable. At a charge of 0 the defect can capture an electron from the conduction-band bottom, which frees 4.68 eV. The atoms then move, by 3.5 amu^½ Å in mass-weighted distance, and give 1.46 eV to phonons, so the emission peaks at 3.21 eV. Of that relaxation, 0.25 eV is the correction for the cell's size, mostly for the ions' polarisation beyond it. The motion and its forces are only those within the cell. By the forces that set off that motion, the phonons' mean energy is 68 meV, and so the Huang–Rhys factor is 21. That makes the band 0.74 eV wide at half its height in the cold, and 0.80 eV at 300 K. The two states' parabolas cross 1.8 eV up, which is the classical barrier to capture without light. Any error in HSE06's gap passes into these energies. This capture is at the level (0/−1), 0.77 eV above the valence-band top and 4.68 eV below the conduction-band bottom. That isn't among the levels above, since the state at a charge of 0 misses being stable by 0.24 eV where it comes nearest. In that state, with one unpaired electron and 87% of the atoms' spin on two O, it has 7 O at 2.24 to 2.44 Å, where Zr had 7 O at 2.04 to 2.27 Å.", "Where La has a partly filled d or f shell, its levels are less sure, since its starting structures and spins come from semilocal functionals, and a hybrid too can misplace such a shell.", "HSE06 often makes so wide a gap too narrow, by a few tenths of an eV or, in the widest, by over 2 eV, so levels may lie further from one edge or both than is given, and one just inside the true gap may be missed."], "on DD-RSH-CAM": ["Our DFT code then relaxed the perfect cell and three of the defect's structures in DD-RSH-CAM, on the same lattice. The perfect cell's atoms moved by up to 0.06 Å, which gained 0.20 eV, and the defect's structures were given the same moves beforehand. The valence-band top and the gap of 6.53 eV are DD-RSH-CAM's by our DFT code for the crystal's own cell, whose atoms were relaxed likewise, but on a k-mesh and with its symmetry kept. That widened the gap by 0.14 eV. DD-RSH-CAM's share of exact exchange falls from 100% at short range to 21% at long range, which is the inverse of the crystal's electronic permittivity, and is half way between at 0.3 Å. Where a band edge is made of d levels whose shell isn't full, DD-RSH-CAM's gap can be far too wide: by 1 to 3 eV in the monoxides from MnO to NiO (Liu et al., 2020, J. Phys.: Condens. Matter 32, 015502). In our tests it is 0.7 eV too wide in TiO₂, whose shell is empty, and in LiCoO₂, whose cobalt has no moment, it is 6.5 eV where HSE06 gives 4.2.", "At each structure's end our DFT code searched for a lower electronic state, with the net spin free. The atoms were held in that search, so it can miss a state that is lower only once they have moved. For the states that count it found none more than 0.03 eV lower.", "With r²SCAN, VASP also relaxed the states that are stable or nearly so in a larger supercell, of 144 atoms whose images lie 12.4 Å apart, and corrected them likewise. That changed their energies by +0.06 eV at +1, −0.04 eV at 0 and −0.07 eV at −1. DD-RSH-CAM wasn't run in that cell, and its energies at those charges are given the same changes. Any other charge takes the change of the nearest one that was repeated without a trapped carrier. Where its own hole is spread and not trapped, that state takes the change of the one without it.", "As the Fermi level rises through the gap, the defect's charge goes from +1 to −1. (+1/−1) lies 1.71 eV above the valence-band top and 4.82 eV below the conduction-band bottom. It takes more than one electron at once (negative U), and there the charge 0 lies 0.16 eV higher.", "Counting from the valence-band top, the study from r²SCAN's energies, in HSE06's gap of 5.4 eV, has (+1/0) unsettled at 0.76 eV; (0/−1) at 1.00 eV. That puts (0/−1) 4.37 eV below HSE06's conduction-band bottom. That study's energy at a charge of 0 isn't plain r²SCAN's, whose self-interaction tends to spread a carrier. The trapped hole's energy is taken from its orbital, as calculated in the same structure without that carrier.", "At a charge of −1, it has 7 O at 2.24 to 2.44 Å, where Zr had 7 O at 2.04 to 2.28 Å. At a charge of +1, it has 7 O at 2.25 to 2.50 Å, where Zr had 7 O at 2.04 to 2.28 Å, and one O atom has moved 1.6 Å off its site, and two O have formed a bond of 1.45 Å.", "The defect's own relaxation in DD-RSH-CAM gained 0.06 eV at +1, 0.04 eV at 0 and 0.02 eV at −1. With self-interaction taken out, the study in r²SCAN traps a hole 1.00 eV from the valence-band top, at a charge of 0. Methods can differ by half an eV or more on such a carrier, even on one structure.", "The following capture's numbers are only for information, and aren't settled, since one of its two states isn't counted as stable. At a charge of 0 the defect can capture an electron from the conduction-band bottom, which frees 4.98 eV. The atoms then move, by 3.5 amu^½ Å in mass-weighted distance, and give 1.61 eV to phonons, so the emission peaks at 3.37 eV. Of that relaxation, 0.25 eV is the correction for the cell's size, mostly for the ions' polarisation beyond it. The motion and its forces are only those within the cell. By the forces that set off that motion, the phonons' mean energy is 70 meV, and so the Huang–Rhys factor is 23. That makes the band 0.79 eV wide at half its height in the cold, and 0.84 eV at 300 K. The two states' parabolas cross 1.8 eV up, which is the classical barrier to capture without light. Any error in DD-RSH-CAM's gap passes into these energies. This capture is at the level (0/−1), 1.55 eV above the valence-band top and 4.98 eV below the conduction-band bottom. That isn't among the levels above, since the state at a charge of 0 misses being stable by 0.16 eV where it comes nearest. In that state, with one unpaired electron and 88% of the atoms' spin on two O, it has 7 O at 2.24 to 2.45 Å, where Zr had 7 O at 2.04 to 2.28 Å.", "Where La has a partly filled d or f shell, its levels are less sure, since its starting structures and spins come from semilocal functionals, and a hybrid too can misplace such a shell."]}, "run_times": ["HSE06 single point, with a search for lower states, in our DFT code, 2 runs (72 atoms): 218 to 518 s each on 8 vCPUs (AMD EPYC, Intel Xeon).", "HSE06 relaxation, with a search for lower states, in our DFT code, 4 runs (72 atoms): 307 to 1,213 s each on 8 vCPUs (AMD EPYC, Intel Xeon).", "HSE06 band edges of the host in our DFT code (12 atoms): 26 s on 16 vCPUs (AMD EPYC).", "HSE06 relaxation of the host's own cell in our DFT code (12 atoms): 180 s on 8 vCPUs (Intel Xeon).", "HSE06 band edges of the host in our DFT code (12 atoms): 40 s on 8 vCPUs (AMD EPYC).", "DD-RSH-CAM single point, with a search for lower states, in our DFT code, 2 runs (72 atoms): 261 to 738 s each on 8 vCPUs (AMD EPYC).", "DD-RSH-CAM relaxation, with a search for lower states, in our DFT code, 4 runs (72 atoms): 609 to 1,987 s each on 8 vCPUs (AMD EPYC, Intel Xeon).", "DD-RSH-CAM band edges of the host in our DFT code (12 atoms): 32 s on 16 vCPUs (AMD EPYC).", "DD-RSH-CAM relaxation of the host's own cell in our DFT code (12 atoms): 278 s on 8 vCPUs (Intel Xeon).", "DD-RSH-CAM band edges of the host in our DFT code (12 atoms): 132 s on 8 vCPUs (AMD EPYC).", "HSE06 single point of a reference in our DFT code, 2 runs (2 to 4 atoms): 41 to 67 s each on 8 vCPUs (AMD EPYC).", "r²SCAN single point, with a search for lower states, in our DFT code, 4 runs (72 atoms): 38 to 239 s each on 8 vCPUs (AMD EPYC, Intel Xeon).", "r²SCAN single point of a reference in our DFT code, 2 runs (2 to 4 atoms): 5 to 8 s each on 8 vCPUs (AMD EPYC)."]}